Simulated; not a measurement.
{"formula": "Hg3GeS2F6", "space_group": "P-3m1", "property": "band gap", "method": {"name": "HSE06, without phonons or spin–orbit coupling, but for the values that name the coupling", "program": "dft", "known_error": "In our tests on crystals other than halides to which it gave 4 to 6 eV, HSE06 missed 14 measured band gaps by 0.4 eV on average, nearly always too narrow, and 28 edges of absorption by as much, either way."}, "notes": ["HSE06's band edges were sought on its k-mesh, at points where the ground state's bands lie at or near their edges, and where its own levels pointed to a narrower gap. So a place that symmetry doesn't fix is usually taken from those bands, and is only rough.", "The change that spin–orbit coupling makes to the gap is from HSE06 made self-consistent with it.", "Coordinates of k are in the reciprocal axes of the conventional cell."], "caution": "The crystal's structure or ground state is in some doubt; see the notes after the results.", "values": {"band_gap_eV": 4.21, "gap_type": "indirect", "valence_top_at": "M", "conduction_bottom_at": "Γ", "least_direct_gap_eV": 4.56, "least_direct_gap_at": "near k = (0.07, 0.07, 0)", "band_gap_with_spin_orbit_eV": 4.24, "least_direct_gap_with_spin_orbit_eV": 4.58}, "structure": {"cell": {"a": 7.416, "c": 4.49}, "sites": [["Hg", "3e", 0.5, 0, 0], ["Ge", "1b", 0, 0, 0.5], ["S", "2d", "1/3", "2/3", 0.2223], ["F", "6i", 0.1158, 0.8842, 0.2736]], "relaxed_in": "r²SCAN+rVV10", "starting_structure": "a calculated one, made by putting other elements into a structure from the Materials Project or the Crystallography Open Database and relaxing it with the learned potential PET-OMat"}, "ground_state": {"method": "r²SCAN+rVV10", "program": "dft", "energy_above_hull_meV_per_atom": 55, "band_gap_eV": 3.39, "band_gap_with_spin_orbit_eV": 3.41, "magnetic_order": "none"}, "notes_on_the_results": {"notes": ["The remaining notes are on the crystal's structure and ground state.", "The crystal lies 55 meV per atom above another structure of this formula, one from Alexandria in space group C2/m."]}, "run_times": {"this_property": ["HSE06 single point with band energies, 2 runs (12 atoms, 36 k-points): 10 s (bands at 2 k-points) and 24 s (bands at 4 k-points) on 16 vCPUs.", "HSE06+SOC single point with band energies (12 atoms, 36 k-points, bands at 2 k-points): 94 s on 16 vCPUs (AMD EPYC).", "Together these used 34 vCPU-minutes."]}}